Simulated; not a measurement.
{"formula": "Zn9GaAl2", "space_group": "P4/mmm", "property": "electric field gradients and quadrupole couplings", "method": {"name": "r²SCAN", "program": "dft", "known_error": "In our tests on 74 crystals, 83 quadrupole couplings of various elements lay typically 10% from the measured ones, and within 25% four times in five, though small ones can be far off."}, "notes": ["The gradients are for atoms at rest. Vzz is the tensor's principal value of largest size. A coupling is the size of eQVzz/h, for the isotope's tabulated quadrupole moment Q (Stone, IAEA, INDC(NDS)-0833, 2021). A site's number counts its element's sites in the structure's order."], "caution": "Some of these results are doubtful; see the notes after them.", "values": {"sites": {"Zn1": {"Vzz_1e21_V_per_m2": null}, "Zn2": {"Vzz_1e21_V_per_m2": 0.8, "asymmetry": 0.22, "isotope": "67Zn", "quadrupole_coupling_size_MHz": 2.36, "highest_NQR_line_MHz": 0.702}, "Zn3": {"Vzz_1e21_V_per_m2": null}, "Zn4": {"Vzz_1e21_V_per_m2": null}, "Ga": {"Vzz_1e21_V_per_m2": 0.61, "asymmetry": 0.0, "isotope": "69Ga", "quadrupole_coupling_size_MHz": 2.52, "highest_NQR_line_MHz": 1.26}, "Al": {"Vzz_1e21_V_per_m2": -0.12, "asymmetry": 0.0, "Vzz_axis": "along c", "isotope": "27Al", "quadrupole_coupling_size_MHz": 0.436, "highest_NQR_line_MHz": 0.131}}}, "structure": {"cell": {"a": 3.906, "c": 11.735}, "sites": [["Zn", "1a", 0, 0, 0], ["Zn", "2e", 0, 0.5, 0.5], ["Zn", "2g", 0, 0, 0.3339], ["Zn", "4i", 0, 0.5, 0.1687], ["Ga", "1c", 0.5, 0.5, 0], ["Al", "2h", 0.5, 0.5, 0.3345]], "relaxed_in": "r²SCAN", "starting_structure": "a calculated one from the Alexandria database"}, "ground_state": {"method": "r²SCAN", "program": "dft", "energy_above_hull_meV_per_atom": 48, "magnetic_order": "none"}, "notes_on_the_results": {"notes": ["In 10²¹ V/m², Vzz comes out as −0.01 (asymmetry 0.00) at Zn1, +0.67 (asymmetry 0.00) at Zn3 and +0.37 (asymmetry 0.01) at Zn4. That isn't given as a value, since it changes much with the k-points.", "At Al, a coarser mesh of k-points changes the gradient by 22%.", "By Löwdin's projections, Al's p orbital along the axis of Vzz holds 1.09 electrons, and the two across it 1.08 each on average. These counts move charge from anions to cations, so they compare only between sites with like neighbours, and to about 0.03 electron. In our tests an imbalance of under 0.2 electron followed the gradient poorly.", "At Zn2 and Ga, a coarser mesh of k-points may change the gradient by up to a quarter, or by 0.04 × 10²¹ V/m² where it is small."]}, "run_times": {"this_property": ["r²SCAN single point with electric field gradients (12 atoms, 1,024 k-points): 14 s on 16 vCPUs (Intel Xeon).", "r²SCAN single point with electric field gradients (12 atoms, 486 k-points): 20 s on 4 vCPUs (AMD EPYC).", "r²SCAN single point (12 atoms, 486 k-points): 27 s on 4 vCPUs (AMD EPYC).", "Together these used 6.9 vCPU-minutes."]}}